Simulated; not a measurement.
{"formula": "AgSbSiO5", "space_group": "Pnna", "property": "Bader charges", "method": {"name": "r²SCAN, with Bader's analysis of the density", "program": "our DFT code", "known_error": "In our tests on over 100 crystals, our DFT code's and VASP's mean charges of an element differed by 0.01 e in the median, and by about 0.3 e at most, in perchlorates, where our DFT code's match a calculation with all the electrons."}, "notes": ["Sites are numbered by element in the order of the structure's list, and are given only where an element's atoms differ by 0.05 e or more.", "A Bader charge is not an oxidation state: in a salt it's usually smaller, and in an alloy it also counts how the atoms share the space.", "Our own script averages the atoms' charges, and gives any maximum of the density on a bond between two like atoms of a non-metal or metalloid to those atoms.", "The values leave out spin–orbit coupling.", "The remaining notes are on the crystal's structure and ground state.", "r²SCAN puts Cu's and Ag's filled d levels too high, so such a compound's gap is typically 0.8 to 1.5 eV too narrow, and can close."], "structure": {"cell": {"a": 12.755, "b": 10.761, "c": 6.276}, "sites": [["Ag", "8e", 0.1345, 0.093, 0.4646], ["Sb", "4a", 0, 0, 0], ["Sb", "4d", 0.8674, 0.25, 0.25], ["Si", "4c", 0.25, 0, 0.9228], ["Si", "4d", 0.4383, 0.25, 0.25], ["O", "8e", 0.0171, 0.1327, 0.7867], ["O", "8e", 0.0228, 0.6201, 0.7319], ["O", "8e", 0.1411, 0.7257, 0.0542], ["O", "8e", 0.1495, 0.0099, 0.0807], ["O", "8e", 0.2435, 0.62, 0.7364]], "relaxed_in": "r²SCAN", "starting_structure": "a calculated one from the Open Quantum Materials Database"}, "values": {"mean_charges_e": {"Ag": 0.75, "Sb": 3.18, "Si": 3.32, "O": -1.45}, "charges_of_unlike_sites_e": {"O1": -1.49, "O2": -1.28, "O3": -1.5, "O4": -1.49, "O5": -1.49}, "mean_basin_volumes_Å3": {"Ag": 23.4, "Sb": 8.5, "Si": 2.8, "O": 14.6}}, "ground_state": {"method": "r²SCAN", "program": "our DFT code", "energy_above_hull_meV_per_atom": 30, "magnetic_order": "none"}, "run_times": {"this_property": ["Our DFT code, r²SCAN single point with Bader charges (64 atoms, 54 k-points): 53 s on 16 vCPUs (AMD EPYC)."]}}